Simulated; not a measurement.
{"material": "amorphous SiO₂/largely crystalline HfO₂ with an oxide layer of 75% Pm and 25% Lu", "family": "dipole layers between amorphous silica and largely crystalline hafnia", "design": {"dopant": "Pm", "codopant": "Lu", "share": 25}, "added_cations_1e14_per_cm2": {"Lu": 1.81, "Pm": 5.44}, "method": "Learned potentials made this structure. NEP89 quenched the two films, and PET-MAD relaxed them, and then, with every mass set to 25 u, melted the middle of the stack at 5000 K, held it at 3200 K for 4.5 ps, cooled it to 1400 K in 9 ps and then to 100 K, and relaxed it. r²SCAN in our DFT code at 500 eV (PAW, Γ point, dipole correction) then relaxed it for up to 12 steps, towards 0.12 eV/Å. Atoms tagged 0 stayed where the potentials put them, and those tagged 2 moved as one body. The undoped stacks' and crystalline oxides' values were calculated beforehand in our DFT code, with the same PAW files. A threshold shift is the vacuum step of a blank, which is the same stack with a layer of HfO₂, less this stack's. The learned potential is poor for open 4f shells, so it melted La in place of Pm, and only the DFT relaxation tells the two apart. There Pm is trivalent, with its 4f electrons held in the core, so their levels are left out of the gap.", "check_against_measurements": "This method missed its check: for six elements, differences between mean shifts were 0.32 V off, where 0.25 was allowed and predicting no change gives 0.44. That supports a large change's direction, and not its size. The other quantities are unchecked. No measured shift was compared for Lu. No measured shift was compared for Pm.", "limits": "There is no silicon channel, gate metal or fixed charge, and the layer was put at the interface by hand. The potentials have no explicit long-range electrostatics. PET-MAD's energies favour large dipoles more than r²SCAN's do, so it probably exaggerates differences between layers. The slab's free faces can set its gap. The melt's height is fixed by an assumed volume for each oxide, which the added thickness mostly repeats.", "note": "This is one small glass. Its step scatters from glass to glass by 0.6 to 1.2 V, depending on the layer, so only the mean of many is a prediction. A state's shares are as our DFT code divides it among the atoms, and another division would give other shares.", "caution": "Some of these results are doubtful; see the notes after them.", "zero_of_the_shifts": "The blank only adds HfO₂ to HfO₂, which should shift nothing, yet its vacuum step lies 0.26 ± 0.05 V from that of the stack with no layer, for an unknown cause. So the zero of these shifts is unsure by about that much, and those from the blank were mostly more negative than the measured ones.", "threshold_shift_of_all_cells_V": {"mean": -0.465, "standard_error": 0.071, "cells": 128, "mean_from_the_stack_with_no_layer": -0.201}, "r2SCAN": {"vacuum_step_hafnia_less_silica_eV": -1.503, "slab_gap_eV": 4.082, "highest_filled_state_shares": {"Si": 0.03, "O": 0.96, "Hf": 0.0, "Pm": 0.01, "Lu": 0.0}, "lowest_empty_state_shares": {"Si": 0.02, "O": 0.52, "Hf": 0.15, "Pm": 0.29, "Lu": 0.01}, "threshold_shift_V": -0.349, "largest_force_left_eV_per_angstrom": 0.08, "dopants": {"Lu": {"effective_coordination_number": 5.98, "oxygen_bond_angstrom": 2.239, "share_of_its_oxygens_on_Si": 0.46, "share_of_its_oxygens_on_Hf": 0.54}, "Pm": {"effective_coordination_number": 5.22, "oxygen_bond_angstrom": 2.351, "share_of_its_oxygens_on_Si": 0.61, "share_of_its_oxygens_on_Hf": 0.55}}, "Si_O_Si_bridges": 39, "oxygens_on_one_Si": 18, "O_O_bonds": 0}, "structure_from_the_learned_potentials": {"cell_angstrom": [10.5, 10.5, 29.0], "elements": "Si Si Si O O O O O Si O O O O O O O O O Si O Si O O O Si O O O O O Si O Si O O Si Si O Si Si Si O O O Si O O O Si O O Si O Si Si O O O O O O O O Si O O O Si Si O Si Si Hf O O Hf Hf O Hf O O O O O O Hf O Hf O Hf Hf O O Hf Hf O O O O Hf O O Hf O O O O Hf Hf Hf O Hf O O O O O Hf O O O O O Hf O Hf Hf O Hf O O O Hf O Hf O O O O O Hf O O O O Pm O O O O O Pm Lu O O O O Pm Pm O Pm O Pm Lu", "tags": "10100011001001011011010010101011010110001111011001101101000110010101100012212221222112122222121212221112112111221111212111212122111122222121112111111111111111111111", "positions_angstrom": [[6.0, 0.372, 11.78], [5.356, 6.507, 5.732], [5.46, 1.746, 9.089], [4.18, 5.397, 5.571], [1.628, 4.806, 5.499], [1.114, 8.47, 7.666], [4.819, 2.967, 9.896], [4.259, 4.973, 14.264], [8.049, 5.33, 5.944], [6.78, 2.412, 8.397], [9.282, 1.701, 10.05], [6.089, 2.103, 5.88], [2.906, 4.525, 7.795], [9.596, 10.148, 11.661], [0.042, 10.028, 5.867], [0.016, 4.403, 11.919], [6.81, 4.368, 14.054], [6.75, 5.894, 5.138], [2.82, 5.616, 9.029], [6.304, 9.318, 12.199], [1.043, 8.726, 6.074], [5.538, 8.045, 9.595], [2.514, 9.02, 5.514], [9.442, 9.755, 8.2], [0.305, 1.751, 9.417], [4.476, 9.098, 7.418], [10.091, 8.206, 16.301], [7.927, 3.803, 6.452], [1.495, 9.657, 12.712], [8.487, 1.21, 6.649], [0.284, 4.593, 10.322], [1.167, 0.806, 10.442], [0.017, 8.71, 8.824], [1.51, 3.232, 13.798], [3.513, 2.834, 5.858], [4.443, 9.936, 16.072], [0.726, 9.992, 11.361], [0.571, 7.324, 5.413], [4.574, 1.642, 6.231], [4.758, 7.742, 8.252], [5.144, 4.394, 10.558], [6.111, 9.864, 15.945], [5.713, 0.543, 10.15], [4.892, 1.044, 12.734], [0.358, 5.767, 5.852], [0.841, 3.247, 9.622], [0.8, 8.843, 10.212], [5.62, 6.753, 7.314], [9.351, 6.058, 8.378], [1.388, 5.699, 9.848], [9.34, 5.024, 9.634], [4.083, 9.208, 5.837], [3.835, 5.273, 10.22], [0.004, 3.362, 13.22], [9.804, 0.37, 7.071], [9.464, 7.482, 9.14], [4.896, 7.964, 5.113], [0.142, 5.61, 7.473], [4.504, 1.344, 7.836], [6.47, 5.232, 10.294], [4.832, 1.47, 18.231], [0.369, 1.413, 7.776], [4.37, 0.25, 5.413], [5.576, 5.078, 13.308], [9.456, 5.36, 5.117], [8.194, 8.255, 14.564], [3.315, 7.041, 8.418], [9.344, 7.26, 15.165], [8.974, 1.157, 11.57], [8.207, 6.273, 7.264], [3.06, 4.377, 6.172], [7.349, 2.369, 6.86], [4.686, 5.093, 19.846], [9.902, 5.291, 23.831], [6.405, 8.098, 23.886], [8.079, 10.284, 19.774], [1.155, 9.249, 23.455], [9.904, 0.041, 23.832], [8.152, 3.999, 23.46], [8.799, 5.885, 15.82], [1.154, 7.78, 22.065], [1.152, 5.255, 21.873], [2.902, 5.292, 23.827], [9.906, 1.158, 20.27], [1.218, 8.906, 18.174], [2.904, 1.416, 22.357], [2.714, 6.725, 16.193], [8.156, 9.248, 23.46], [6.4, 2.849, 23.887], [6.403, 1.412, 22.362], [1.153, 4.0, 23.455], [8.151, 2.528, 22.073], [4.145, 9.146, 17.507], [2.904, 6.666, 22.357], [6.583, 2.496, 18.087], [4.662, 0.005, 21.874], [8.422, 3.767, 17.961], [2.904, 8.102, 23.882], [4.659, 5.256, 21.875], [4.654, 3.999, 23.457], [6.481, 1.214, 20.215], [3.607, 0.816, 15.894], [1.16, 5.014, 19.732], [8.154, 7.778, 22.071], [9.894, 9.167, 19.964], [5.762, 6.824, 15.774], [8.153, 5.252, 21.877], [4.401, 5.429, 16.235], [7.834, 4.07, 15.674], [9.936, 7.795, 18.481], [4.656, 7.78, 22.069], [9.901, 1.413, 22.36], [2.836, 6.43, 20.19], [8.323, 9.146, 17.969], [0.946, 1.127, 18.172], [6.409, 6.349, 20.215], [8.153, 0.003, 21.877], [2.791, 7.658, 18.425], [6.403, 5.29, 23.834], [1.072, 6.356, 18.209], [9.832, 1.989, 12.67], [8.337, 6.495, 18.313], [1.152, 0.005, 21.873], [9.911, 2.457, 18.715], [9.907, 8.101, 23.883], [4.662, 0.021, 19.733], [4.657, 9.249, 23.458], [1.151, 2.528, 22.066], [8.172, 5.123, 19.72], [0.868, 3.715, 18.002], [6.264, 9.265, 19.639], [5.952, 4.099, 16.812], [6.405, 6.663, 22.361], [4.654, 2.53, 22.068], [9.903, 6.664, 22.359], [6.404, 0.039, 23.836], [2.905, 0.042, 23.826], [6.316, 3.899, 19.544], [2.902, 2.852, 23.881], [4.453, 6.262, 18.194], [1.22, 10.295, 19.731], [2.858, 1.156, 20.142], [9.904, 2.851, 23.884], [9.963, 6.42, 20.214], [9.638, 3.739, 14.571], [1.011, 4.962, 15.93], [5.067, 4.041, 12.16], [7.435, 1.192, 11.98], [8.254, 1.177, 18.254], [9.899, 3.894, 20.11], [3.069, 3.776, 16.335], [8.343, 10.463, 16.043], [2.785, 2.356, 17.988], [3.043, 3.946, 19.482], [7.452, 2.104, 16.059], [0.179, 6.832, 14.295], [4.026, 8.977, 14.797], [7.109, 7.331, 10.822], [1.732, 8.523, 14.728], [5.937, 6.568, 12.812], [6.422, 7.707, 17.892], [3.072, 9.134, 19.847], [3.718, 2.451, 14.057], [6.012, 8.262, 14.154]]}, "structure_after_r2SCAN": {"cell_angstrom": [10.5, 10.5, 29.0], "elements": "Si Si Si O O O O O Si O O O O O O O O O Si O Si O O O Si O O O O O Si O Si O O Si Si O Si Si Si O O O Si O O O Si O O Si O Si Si O O O O O O O O Si O O O Si Si O Si Si Hf O O Hf Hf O Hf O O O O O O Hf O Hf O Hf Hf O O Hf Hf O O O O Hf O O Hf O O O O Hf Hf Hf O Hf O O O O O Hf O O O O O Hf O Hf Hf O Hf O O O Hf O Hf O O O O O Hf O O O O Pm O O O O O Pm Lu O O O O Pm Pm O Pm O Pm Lu", "tags": "10100011001001011011010010101011010110001111011001101101000110010101100012212221222112122222121212221112112111221111212111212122111122222121112111111111111111111111", "positions_angstrom": [[6.156, 0.534, 11.718], [5.356, 6.507, 5.732], [5.438, 1.821, 9.064], [4.18, 5.397, 5.571], [1.628, 4.806, 5.499], [1.114, 8.47, 7.666], [4.832, 3.117, 9.766], [4.792, 5.132, 14.01], [8.049, 5.33, 5.944], [6.78, 2.412, 8.397], [9.415, 1.837, 10.062], [6.089, 2.103, 5.88], [2.906, 4.525, 7.795], [9.74, 10.299, 11.66], [0.042, 10.028, 5.867], [0.164, 4.469, 11.857], [7.41, 4.71, 13.716], [6.75, 5.894, 5.138], [2.86, 5.622, 9.03], [6.552, 9.473, 11.981], [1.043, 8.726, 6.074], [5.484, 8.163, 9.58], [2.514, 9.02, 5.514], [9.442, 9.755, 8.2], [0.407, 1.817, 9.376], [4.476, 9.098, 7.418], [10.483, 8.71, 15.892], [7.927, 3.803, 6.452], [1.696, 9.831, 12.595], [8.487, 1.21, 6.649], [0.364, 4.629, 10.26], [1.294, 0.842, 10.33], [0.017, 8.71, 8.824], [1.867, 3.262, 13.502], [3.513, 2.834, 5.858], [4.815, 10.318, 15.765], [0.84, 10.078, 11.29], [0.571, 7.324, 5.413], [4.574, 1.642, 6.231], [4.758, 7.742, 8.252], [5.292, 4.544, 10.364], [6.473, 10.231, 15.612], [5.729, 0.672, 10.143], [5.097, 1.169, 12.73], [0.358, 5.767, 5.852], [0.97, 3.304, 9.556], [0.785, 8.862, 10.212], [5.62, 6.753, 7.314], [9.351, 6.058, 8.378], [1.427, 5.768, 9.811], [9.394, 5.015, 9.62], [4.083, 9.208, 5.837], [3.874, 5.324, 10.248], [0.311, 3.445, 13.135], [9.804, 0.37, 7.071], [9.441, 7.491, 9.144], [4.896, 7.964, 5.113], [0.142, 5.61, 7.473], [4.504, 1.344, 7.836], [6.522, 5.46, 9.937], [5.216, 1.846, 17.836], [0.369, 1.413, 7.776], [4.37, 0.25, 5.413], [6.076, 5.255, 13.023], [9.456, 5.36, 5.117], [8.547, 8.583, 14.264], [3.315, 7.041, 8.418], [9.761, 7.646, 14.823], [9.124, 1.305, 11.578], [8.207, 6.273, 7.264], [3.06, 4.377, 6.172], [7.349, 2.369, 6.86], [5.089, 5.45, 19.445], [10.298, 5.721, 23.403], [6.802, 8.528, 23.459], [8.462, 10.665, 19.364], [1.552, 9.679, 23.028], [10.3, 0.471, 23.404], [8.549, 4.428, 23.032], [9.315, 6.257, 15.532], [1.55, 8.209, 21.637], [1.548, 5.684, 21.445], [3.299, 5.721, 23.399], [10.314, 1.564, 19.858], [1.623, 9.284, 17.768], [3.3, 1.845, 21.929], [3.115, 7.046, 15.811], [8.552, 9.678, 23.032], [6.797, 3.278, 23.46], [6.799, 1.842, 21.934], [1.55, 4.429, 23.027], [8.548, 2.957, 21.646], [4.585, 9.564, 17.245], [3.301, 7.095, 21.929], [6.966, 2.835, 17.738], [5.058, 0.434, 21.446], [8.795, 4.147, 17.609], [3.301, 8.531, 23.454], [5.055, 5.685, 21.447], [5.05, 4.429, 23.03], [6.889, 1.627, 19.774], [3.943, 1.186, 15.622], [1.54, 5.41, 19.309], [8.551, 8.208, 21.643], [10.284, 9.569, 19.538], [6.206, 7.125, 15.54], [8.549, 5.682, 21.449], [4.792, 5.764, 15.922], [8.28, 4.439, 15.434], [10.306, 8.192, 18.065], [5.053, 8.209, 21.641], [10.298, 1.843, 21.932], [3.201, 6.834, 19.784], [8.662, 9.49, 17.584], [1.326, 1.504, 17.752], [6.792, 6.769, 19.786], [8.549, 0.432, 21.45], [3.188, 8.045, 18.072], [6.799, 5.719, 23.406], [1.441, 6.738, 17.764], [9.975, 2.103, 12.726], [8.693, 6.888, 17.926], [1.548, 0.434, 21.445], [10.304, 2.842, 18.302], [10.303, 8.53, 23.455], [5.032, 0.386, 19.305], [5.054, 9.679, 23.03], [1.548, 2.958, 21.638], [8.556, 5.511, 19.315], [1.245, 4.111, 17.604], [6.651, 9.661, 19.278], [6.324, 4.429, 16.502], [6.801, 7.092, 21.933], [5.051, 2.959, 21.64], [10.299, 7.094, 21.931], [6.8, 0.469, 23.408], [3.301, 0.471, 23.398], [6.725, 4.291, 19.187], [3.298, 3.281, 23.453], [4.854, 6.671, 17.846], [1.603, 10.694, 19.315], [3.247, 1.561, 19.711], [10.3, 3.28, 23.457], [10.369, 6.835, 19.785], [10.146, 3.973, 14.539], [1.402, 5.371, 15.637], [5.543, 4.159, 11.944], [7.575, 1.368, 11.928], [8.672, 1.528, 17.848], [10.296, 4.29, 19.708], [3.417, 4.145, 15.961], [8.636, 10.782, 15.704], [3.166, 2.709, 17.567], [3.439, 4.354, 19.049], [7.861, 2.462, 15.724], [0.617, 7.185, 14.009], [4.368, 9.289, 14.579], [7.184, 7.527, 10.593], [2.094, 8.849, 14.554], [6.291, 6.787, 12.563], [6.79, 8.069, 17.622], [3.426, 9.524, 19.498], [4.032, 2.787, 13.837], [6.363, 8.52, 13.924]]}, "notes_on_the_results": {"known_limit": "Where our DFT code holds a lanthanide's 4f shell in the core, it uses pslibrary's PAW files with an added f projector. That projector was set by agreement with VASP, so a repeat in VASP isn't wholly independent. "}, "run_times": ["melt and quench of 2 cells with the learned potential PET-MAD, 64 runs (164 atoms): 3,929 to 6,379 s each on 4 vCPUs (AMD EPYC).", "r²SCAN relaxation in our DFT code, 128 runs (164 atoms): 197 to 1,053 s each on 16 vCPUs (AMD EPYC, Intel Xeon).", "HSE06 single point in our DFT code, 4 runs (164 atoms): 778 to 956 s each on 16 vCPUs (AMD EPYC, Intel Xeon)."]}